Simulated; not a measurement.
{"series": "On GaF₃(01-12) at its sixfold site, one Ga atom takes one CH₃ after another", "what_changes": "their number", "about": "These values are gathered from the members' own records, and the series may have further members that aren't given here. A pair of members is compared in the methods that have both. The methods disagree on it if two put it in opposite orders, each by more than any stated margin, and it's otherwise too close to tell if one is within that margin. Signs are counted likewise. A percentage is null where the mean size is within the margin. Agreement between methods doesn't show that they're right.", "quantities": [{"quantity": "the energy to take up the last ligand from its acid, in eV", "methods_and_checks": ["A model of a step in thermal atomic layer etching. Materials and reagents are varied systematically, so this pair needn't be a known or workable etch. Each value is the energy of its equation's right side less the left, so a large positive one is a very unfavourable step. What isn't in square brackets is a gas. Each gas is the one written molecule, though some would condense or form dimers, as those of Al and Ga do strongly. Plane-wave PAW DFT, with no zero-point terms. Learned potentials proposed the structures, r²SCAN+rVV10 converged them, and any other method is a single point on those. RPBE has no dispersion term, so can put a state that dispersion binds, as it does a large adsorbed molecule, far too high. This sort missed our check against the temperatures at which chlorosilanes and TiCl₄ begin to etch fluoride powders, which tests only an order. Over 17 cases, the energy of an atom's whole removal from one flat face in r²SCAN+rVV10 put 28 of 38 like pairs (74%) in the measured order, where the mark was 75% and chance gives 50%. Those cases rest on seven slabs, and no other ligand or sort of surface was tested. With two or more ligands on the atom, one search alone can miss a far lower form. "], "members": [{"member": "1", "note": "[surface] + CH₄ → [Ga with 1 CH₃] + HF. By a learned potential, the surface with 1 CH₃ on its Ga atom and 1 F fewer is metastable by about 0.5 eV.", "r²SCAN+rVV10": 0.88, "HSE06-D3(BJ)": 0.73, "rev-vdW-DF2": 0.67, "RPBE": 0.8, "ωB97M-V": 0.78}, {"member": "2", "note": "[Ga with 1 CH₃] + CH₄ → [Ga with 2 CH₃] + HF. By a learned potential, the surface with 2 CH₃ on its Ga atom and 2 F fewer is metastable by about 2.2 eV.", "r²SCAN+rVV10": 1.91, "HSE06-D3(BJ)": 1.64, "rev-vdW-DF2": 1.61, "RPBE": 1.52, "ωB97M-V": 1.82}, {"member": "3", "note": "[Ga with 2 CH₃] + CH₄ → [Ga with 3 CH₃] + HF. By a learned potential, the surface with 2 CH₃ on its Ga atom and 2 F fewer is metastable by about 2.2 eV.", "r²SCAN+rVV10": 1.66, "HSE06-D3(BJ)": 1.48, "rev-vdW-DF2": 1.49, "RPBE": 1.67, "ωB97M-V": 1.68}], "agreement": {"margin": 0.03, "all methods but RPBE": {"on_each_member's_sign": {"agree": 3, "disagree": 0}, "on_each_pair's_order": {"agree": 3, "disagree": 0}}, "all methods": {"on_each_member's_sign": {"agree": 3, "disagree": 0}, "on_each_pair's_order": {"agree": 2, "disagree": 1}}, "HSE06-D3(BJ) against r²SCAN+rVV10": {"on_each_member's_sign": {"agree": 3, "disagree": 0}, "on_each_pair's_order": {"agree": 3, "disagree": 0}, "mean_difference": -0.2, "mean_absolute_difference_as_percent_of_the_mean_size": 13.5, "mean_absolute_difference_in_changes_between_members_as_percent_of_their_mean_size": 11.7}, "rev-vdW-DF2 against r²SCAN+rVV10": {"on_each_member's_sign": {"agree": 3, "disagree": 0}, "on_each_pair's_order": {"agree": 3, "disagree": 0}, "mean_difference": -0.227, "mean_absolute_difference_as_percent_of_the_mean_size": 15.3, "mean_absolute_difference_in_changes_between_members_as_percent_of_their_mean_size": 12.6}, "ωB97M-V against r²SCAN+rVV10": {"on_each_member's_sign": {"agree": 3, "disagree": 0}, "on_each_pair's_order": {"agree": 3, "disagree": 0}, "mean_difference": -0.0567, "mean_absolute_difference_as_percent_of_the_mean_size": 4.7, "mean_absolute_difference_in_changes_between_members_as_percent_of_their_mean_size": 11.7}, "RPBE against r²SCAN+rVV10": {"on_each_member's_sign": {"agree": 3, "disagree": 0}, "on_each_pair's_order": {"agree": 2, "disagree": 1}, "mean_difference": -0.153, "mean_absolute_difference_as_percent_of_the_mean_size": 10.8, "mean_absolute_difference_in_changes_between_members_as_percent_of_their_mean_size": 38.8}}}, {"quantity": "the energy for the atom to leave with its ligands, in eV", "methods_and_checks": ["A model of a step in thermal atomic layer etching. Materials and reagents are varied systematically, so this pair needn't be a known or workable etch. Each value is the energy of its equation's right side less the left, so a large positive one is a very unfavourable step. What isn't in square brackets is a gas. Each gas is the one written molecule, though some would condense or form dimers, as those of Al and Ga do strongly. Plane-wave PAW DFT, with no zero-point terms. Learned potentials proposed the structures, r²SCAN+rVV10 converged them, and any other method is a single point on those. RPBE has no dispersion term, so can put a state that dispersion binds, as it does a large adsorbed molecule, far too high. This sort missed our check against the temperatures at which chlorosilanes and TiCl₄ begin to etch fluoride powders, which tests only an order. Over 17 cases, the energy of an atom's whole removal from one flat face in r²SCAN+rVV10 put 28 of 38 like pairs (74%) in the measured order, where the mark was 75% and chance gives 50%. Those cases rest on seven slabs, and no other ligand or sort of surface was tested. With two or more ligands on the atom, one search alone can miss a far lower form. "], "members": [{"member": "1", "note": "[Ga with 1 CH₃] → [vacancy] + GaF₂(CH₃). By a learned potential, the surface with 1 CH₃ on its Ga atom and 1 F fewer is metastable by about 0.5 eV. In r²SCAN+rVV10 the vacancy can heal by 1.0 eV.", "r²SCAN+rVV10": 4.34, "HSE06-D3(BJ)": 3.83, "rev-vdW-DF2": 3.42, "RPBE": 1.76, "ωB97M-V": 4.09}, {"member": "2", "note": "[Ga with 2 CH₃] → [vacancy] + GaF(CH₃)₂. By a learned potential, the surface with 2 CH₃ on its Ga atom and 2 F fewer is metastable by about 2.2 eV. In r²SCAN+rVV10 the vacancy can heal by 1.0 eV.", "r²SCAN+rVV10": 3.5, "HSE06-D3(BJ)": 3.15, "rev-vdW-DF2": 2.82, "RPBE": 1.26, "ωB97M-V": 3.27}, {"member": "3", "note": "[Ga with 3 CH₃] → [vacancy] + Ga(CH₃)₃. By a learned potential, the surface with 3 CH₃ on its Ga atom and 3 F fewer is metastable by about 2.1 eV. In r²SCAN+rVV10 the vacancy can heal by 1.0 eV.", "r²SCAN+rVV10": 3.25, "HSE06-D3(BJ)": 2.95, "rev-vdW-DF2": 2.7, "RPBE": 0.94, "ωB97M-V": 2.92}], "agreement": {"margin": 0.03, "all methods but RPBE": {"on_each_member's_sign": {"agree": 3, "disagree": 0}, "on_each_pair's_order": {"agree": 3, "disagree": 0}}, "all methods": {"on_each_member's_sign": {"agree": 3, "disagree": 0}, "on_each_pair's_order": {"agree": 3, "disagree": 0}}, "HSE06-D3(BJ) against r²SCAN+rVV10": {"on_each_member's_sign": {"agree": 3, "disagree": 0}, "on_each_pair's_order": {"agree": 3, "disagree": 0}, "mean_difference": -0.387, "mean_absolute_difference_as_percent_of_the_mean_size": 10.5, "mean_absolute_difference_in_changes_between_members_as_percent_of_their_mean_size": 19.3}, "rev-vdW-DF2 against r²SCAN+rVV10": {"on_each_member's_sign": {"agree": 3, "disagree": 0}, "on_each_pair's_order": {"agree": 3, "disagree": 0}, "mean_difference": -0.717, "mean_absolute_difference_as_percent_of_the_mean_size": 19.4, "mean_absolute_difference_in_changes_between_members_as_percent_of_their_mean_size": 33.9}, "ωB97M-V against r²SCAN+rVV10": {"on_each_member's_sign": {"agree": 3, "disagree": 0}, "on_each_pair's_order": {"agree": 3, "disagree": 0}, "mean_difference": -0.27, "mean_absolute_difference_as_percent_of_the_mean_size": 7.3, "mean_absolute_difference_in_changes_between_members_as_percent_of_their_mean_size": 9.2}, "RPBE against r²SCAN+rVV10": {"on_each_member's_sign": {"agree": 3, "disagree": 0}, "on_each_pair's_order": {"agree": 3, "disagree": 0}, "mean_difference": -2.38, "mean_absolute_difference_as_percent_of_the_mean_size": 64.3, "mean_absolute_difference_in_changes_between_members_as_percent_of_their_mean_size": 31.2}}}, {"quantity": "the energy of the whole removal from this site, in eV", "methods_and_checks": ["A model of a step in thermal atomic layer etching. Materials and reagents are varied systematically, so this pair needn't be a known or workable etch. Each value is the energy of its equation's right side less the left, so a large positive one is a very unfavourable step. What isn't in square brackets is a gas. Each gas is the one written molecule, though some would condense or form dimers, as those of Al and Ga do strongly. Plane-wave PAW DFT, with no zero-point terms. Learned potentials proposed the structures, r²SCAN+rVV10 converged them, and any other method is a single point on those. RPBE has no dispersion term, so can put a state that dispersion binds, as it does a large adsorbed molecule, far too high. This sort missed our check against the temperatures at which chlorosilanes and TiCl₄ begin to etch fluoride powders, which tests only an order. Over 17 cases, the energy of an atom's whole removal from one flat face in r²SCAN+rVV10 put 28 of 38 like pairs (74%) in the measured order, where the mark was 75% and chance gives 50%. Those cases rest on seven slabs, and no other ligand or sort of surface was tested. With two or more ligands on the atom, one search alone can miss a far lower form. "], "members": [{"member": "1", "note": "[surface] + CH₄ → [vacancy] + GaF₂(CH₃) + HF. In r²SCAN+rVV10 the vacancy can heal by 1.0 eV.", "r²SCAN+rVV10": 5.22, "HSE06-D3(BJ)": 4.56, "rev-vdW-DF2": 4.09, "RPBE": 2.55, "ωB97M-V": 4.87}, {"member": "2", "note": "[surface] + 2 CH₄ → [vacancy] + GaF(CH₃)₂ + 2 HF. In r²SCAN+rVV10 the vacancy can heal by 1.0 eV.", "r²SCAN+rVV10": 6.29, "HSE06-D3(BJ)": 5.52, "rev-vdW-DF2": 5.1, "RPBE": 3.57, "ωB97M-V": 5.87}, {"member": "3", "note": "[surface] + 3 CH₄ → [vacancy] + Ga(CH₃)₃ + 3 HF. In r²SCAN+rVV10 the vacancy can heal by 1.0 eV.", "r²SCAN+rVV10": 7.7, "HSE06-D3(BJ)": 6.8, "rev-vdW-DF2": 6.46, "RPBE": 4.93, "ωB97M-V": 7.2}], "agreement": {"margin": 0.03, "all methods but RPBE": {"on_each_member's_sign": {"agree": 3, "disagree": 0}, "on_each_pair's_order": {"agree": 3, "disagree": 0}}, "all methods": {"on_each_member's_sign": {"agree": 3, "disagree": 0}, "on_each_pair's_order": {"agree": 3, "disagree": 0}}, "HSE06-D3(BJ) against r²SCAN+rVV10": {"on_each_member's_sign": {"agree": 3, "disagree": 0}, "on_each_pair's_order": {"agree": 3, "disagree": 0}, "mean_difference": -0.777, "mean_absolute_difference_as_percent_of_the_mean_size": 12.1, "mean_absolute_difference_in_changes_between_members_as_percent_of_their_mean_size": 9.7}, "rev-vdW-DF2 against r²SCAN+rVV10": {"on_each_member's_sign": {"agree": 3, "disagree": 0}, "on_each_pair's_order": {"agree": 3, "disagree": 0}, "mean_difference": -1.19, "mean_absolute_difference_as_percent_of_the_mean_size": 18.5, "mean_absolute_difference_in_changes_between_members_as_percent_of_their_mean_size": 4.4}, "ωB97M-V against r²SCAN+rVV10": {"on_each_member's_sign": {"agree": 3, "disagree": 0}, "on_each_pair's_order": {"agree": 3, "disagree": 0}, "mean_difference": -0.423, "mean_absolute_difference_as_percent_of_the_mean_size": 6.6, "mean_absolute_difference_in_changes_between_members_as_percent_of_their_mean_size": 6.0}, "RPBE against r²SCAN+rVV10": {"on_each_member's_sign": {"agree": 3, "disagree": 0}, "on_each_pair's_order": {"agree": 3, "disagree": 0}, "mean_difference": -2.72, "mean_absolute_difference_as_percent_of_the_mean_size": 42.5, "mean_absolute_difference_in_changes_between_members_as_percent_of_their_mean_size": 4.0}}}, {"quantity": "the energy of the whole removal from the bulk crystal, in eV", "methods_and_checks": ["A model of a step in thermal atomic layer etching. Materials and reagents are varied systematically, so this pair needn't be a known or workable etch. Each value is the energy of its equation's right side less the left, so a large positive one is a very unfavourable step. What isn't in square brackets is a gas. Each gas is the one written molecule, though some would condense or form dimers, as those of Al and Ga do strongly. Plane-wave PAW DFT, with no zero-point terms. Learned potentials proposed the structures, r²SCAN+rVV10 converged them, and any other method is a single point on those. RPBE has no dispersion term, so can put a state that dispersion binds, as it does a large adsorbed molecule, far too high. This sort missed our check against the temperatures at which chlorosilanes and TiCl₄ begin to etch fluoride powders, which tests only an order. Over 17 cases, the energy of an atom's whole removal from one flat face in r²SCAN+rVV10 put 28 of 38 like pairs (74%) in the measured order, where the mark was 75% and chance gives 50%. Those cases rest on seven slabs, and no other ligand or sort of surface was tested. With two or more ligands on the atom, one search alone can miss a far lower form. "], "members": [{"member": "1", "note": "[Ga's share of the crystal] + CH₄ → GaF₂(CH₃) + HF.", "r²SCAN+rVV10": 3.48, "HSE06-D3(BJ)": 2.98, "rev-vdW-DF2": 2.68, "RPBE": 1.63, "ωB97M-V": 3.23}, {"member": "2", "note": "[Ga's share of the crystal] + 2 CH₄ → GaF(CH₃)₂ + 2 HF.", "r²SCAN+rVV10": 4.55, "HSE06-D3(BJ)": 3.95, "rev-vdW-DF2": 3.69, "RPBE": 2.65, "ωB97M-V": 4.24}, {"member": "3", "note": "[Ga's share of the crystal] + 3 CH₄ → Ga(CH₃)₃ + 3 HF.", "r²SCAN+rVV10": 5.96, "HSE06-D3(BJ)": 5.22, "rev-vdW-DF2": 5.06, "RPBE": 4.01, "ωB97M-V": 5.56}], "agreement": {"margin": 0.03, "all methods but RPBE": {"on_each_member's_sign": {"agree": 3, "disagree": 0}, "on_each_pair's_order": {"agree": 3, "disagree": 0}}, "all methods": {"on_each_member's_sign": {"agree": 3, "disagree": 0}, "on_each_pair's_order": {"agree": 3, "disagree": 0}}, "HSE06-D3(BJ) against r²SCAN+rVV10": {"on_each_member's_sign": {"agree": 3, "disagree": 0}, "on_each_pair's_order": {"agree": 3, "disagree": 0}, "mean_difference": -0.613, "mean_absolute_difference_as_percent_of_the_mean_size": 13.2, "mean_absolute_difference_in_changes_between_members_as_percent_of_their_mean_size": 9.7}, "rev-vdW-DF2 against r²SCAN+rVV10": {"on_each_member's_sign": {"agree": 3, "disagree": 0}, "on_each_pair's_order": {"agree": 3, "disagree": 0}, "mean_difference": -0.853, "mean_absolute_difference_as_percent_of_the_mean_size": 18.3, "mean_absolute_difference_in_changes_between_members_as_percent_of_their_mean_size": 4.0}, "ωB97M-V against r²SCAN+rVV10": {"on_each_member's_sign": {"agree": 3, "disagree": 0}, "on_each_pair's_order": {"agree": 3, "disagree": 0}, "mean_difference": -0.32, "mean_absolute_difference_as_percent_of_the_mean_size": 6.9, "mean_absolute_difference_in_changes_between_members_as_percent_of_their_mean_size": 6.0}, "RPBE against r²SCAN+rVV10": {"on_each_member's_sign": {"agree": 3, "disagree": 0}, "on_each_pair's_order": {"agree": 3, "disagree": 0}, "mean_difference": -1.9, "mean_absolute_difference_as_percent_of_the_mean_size": 40.7, "mean_absolute_difference_in_changes_between_members_as_percent_of_their_mean_size": 4.0}}}, {"quantity": "the energy to take up the last ligand from another reagent, in eV", "methods_and_checks": ["A model of a step in thermal atomic layer etching. Materials and reagents are varied systematically, so this pair needn't be a known or workable etch. Each value is the energy of its equation's right side less the left, so a large positive one is a very unfavourable step. What isn't in square brackets is a gas. Each gas is the one written molecule, though some would condense or form dimers, as those of Al and Ga do strongly. Plane-wave PAW DFT, with no zero-point terms. Learned potentials proposed the structures, r²SCAN+rVV10 converged them, and any other method is a single point on those. RPBE has no dispersion term, so can put a state that dispersion binds, as it does a large adsorbed molecule, far too high. This sort missed our check against the temperatures at which chlorosilanes and TiCl₄ begin to etch fluoride powders, which tests only an order. Over 17 cases, the energy of an atom's whole removal from one flat face in r²SCAN+rVV10 put 28 of 38 like pairs (74%) in the measured order, where the mark was 75% and chance gives 50%. Those cases rest on seven slabs, and no other ligand or sort of surface was tested. With two or more ligands on the atom, one search alone can miss a far lower form. "], "members": [{"member": "1", "note": "[surface] + Al(CH₃)₃ → [Ga with 1 CH₃] + AlF(CH₃)₂. By a learned potential, the surface with 1 CH₃ on its Ga atom and 1 F fewer is metastable by about 0.5 eV.", "r²SCAN+rVV10": -1.29, "HSE06-D3(BJ)": -1.3, "rev-vdW-DF2": -1.43, "RPBE": -1.27, "ωB97M-V": -1.34}, {"member": "2", "note": "[Ga with 1 CH₃] + Al(CH₃)₃ → [Ga with 2 CH₃] + AlF(CH₃)₂. By a learned potential, the surface with 2 CH₃ on its Ga atom and 2 F fewer is metastable by about 2.2 eV.", "r²SCAN+rVV10": -0.26, "HSE06-D3(BJ)": -0.4, "rev-vdW-DF2": -0.49, "RPBE": -0.54, "ωB97M-V": -0.29}, {"member": "3", "note": "[Ga with 2 CH₃] + Al(CH₃)₃ → [Ga with 3 CH₃] + AlF(CH₃)₂. By a learned potential, the surface with 2 CH₃ on its Ga atom and 2 F fewer is metastable by about 2.2 eV.", "r²SCAN+rVV10": -0.51, "HSE06-D3(BJ)": -0.56, "rev-vdW-DF2": -0.61, "RPBE": -0.39, "ωB97M-V": -0.44}], "agreement": {"margin": 0.03, "all methods but RPBE": {"on_each_member's_sign": {"agree": 3, "disagree": 0}, "on_each_pair's_order": {"agree": 3, "disagree": 0}}, "all methods": {"on_each_member's_sign": {"agree": 3, "disagree": 0}, "on_each_pair's_order": {"agree": 2, "disagree": 1}}, "HSE06-D3(BJ) against r²SCAN+rVV10": {"on_each_member's_sign": {"agree": 3, "disagree": 0}, "on_each_pair's_order": {"agree": 3, "disagree": 0}, "mean_difference": -0.0667, "mean_absolute_difference_as_percent_of_the_mean_size": 9.7, "mean_absolute_difference_in_changes_between_members_as_percent_of_their_mean_size": 12.6}, "rev-vdW-DF2 against r²SCAN+rVV10": {"on_each_member's_sign": {"agree": 3, "disagree": 0}, "on_each_pair's_order": {"agree": 3, "disagree": 0}, "mean_difference": -0.157, "mean_absolute_difference_as_percent_of_the_mean_size": 22.8, "mean_absolute_difference_in_changes_between_members_as_percent_of_their_mean_size": 12.6}, "ωB97M-V against r²SCAN+rVV10": {"on_each_member's_sign": {"agree": 3, "disagree": 0}, "on_each_pair's_order": {"agree": 3, "disagree": 0}, "mean_difference": -0.00333, "mean_absolute_difference_as_percent_of_the_mean_size": 7.3, "mean_absolute_difference_in_changes_between_members_as_percent_of_their_mean_size": 11.7}, "RPBE against r²SCAN+rVV10": {"on_each_member's_sign": {"agree": 3, "disagree": 0}, "on_each_pair's_order": {"agree": 2, "disagree": 1}, "mean_difference": -0.0467, "mean_absolute_difference_as_percent_of_the_mean_size": 20.4, "mean_absolute_difference_in_changes_between_members_as_percent_of_their_mean_size": 38.8}}}, {"quantity": "the energy of the whole removal from this site by that reagent, in eV", "methods_and_checks": ["A model of a step in thermal atomic layer etching. Materials and reagents are varied systematically, so this pair needn't be a known or workable etch. Each value is the energy of its equation's right side less the left, so a large positive one is a very unfavourable step. What isn't in square brackets is a gas. Each gas is the one written molecule, though some would condense or form dimers, as those of Al and Ga do strongly. Plane-wave PAW DFT, with no zero-point terms. Learned potentials proposed the structures, r²SCAN+rVV10 converged them, and any other method is a single point on those. RPBE has no dispersion term, so can put a state that dispersion binds, as it does a large adsorbed molecule, far too high. This sort missed our check against the temperatures at which chlorosilanes and TiCl₄ begin to etch fluoride powders, which tests only an order. Over 17 cases, the energy of an atom's whole removal from one flat face in r²SCAN+rVV10 put 28 of 38 like pairs (74%) in the measured order, where the mark was 75% and chance gives 50%. Those cases rest on seven slabs, and no other ligand or sort of surface was tested. With two or more ligands on the atom, one search alone can miss a far lower form. "], "members": [{"member": "1", "note": "[surface] + Al(CH₃)₃ → [vacancy] + GaF₂(CH₃) + AlF(CH₃)₂. In r²SCAN+rVV10 the vacancy can heal by 1.0 eV.", "r²SCAN+rVV10": 3.05, "HSE06-D3(BJ)": 2.52, "rev-vdW-DF2": 1.99, "RPBE": 0.49, "ωB97M-V": 2.75}, {"member": "2", "note": "[surface] + 2 Al(CH₃)₃ → [vacancy] + GaF(CH₃)₂ + 2 AlF(CH₃)₂. In r²SCAN+rVV10 the vacancy can heal by 1.0 eV.", "r²SCAN+rVV10": 1.95, "HSE06-D3(BJ)": 1.45, "rev-vdW-DF2": 0.9, "RPBE": -0.55, "ωB97M-V": 1.64}, {"member": "3", "note": "[surface] + 3 Al(CH₃)₃ → [vacancy] + Ga(CH₃)₃ + 3 AlF(CH₃)₂. In r²SCAN+rVV10 the vacancy can heal by 1.0 eV.", "r²SCAN+rVV10": 1.19, "HSE06-D3(BJ)": 0.68, "rev-vdW-DF2": 0.16, "RPBE": -1.25, "ωB97M-V": 0.85}], "agreement": {"margin": 0.03, "all methods but RPBE": {"on_each_member's_sign": {"agree": 3, "disagree": 0}, "on_each_pair's_order": {"agree": 3, "disagree": 0}}, "all methods": {"on_each_member's_sign": {"agree": 1, "disagree": 2}, "on_each_pair's_order": {"agree": 3, "disagree": 0}}, "HSE06-D3(BJ) against r²SCAN+rVV10": {"on_each_member's_sign": {"agree": 3, "disagree": 0}, "on_each_pair's_order": {"agree": 3, "disagree": 0}, "mean_difference": -0.513, "mean_absolute_difference_as_percent_of_the_mean_size": 24.9, "mean_absolute_difference_in_changes_between_members_as_percent_of_their_mean_size": 1.6}, "rev-vdW-DF2 against r²SCAN+rVV10": {"on_each_member's_sign": {"agree": 3, "disagree": 0}, "on_each_pair's_order": {"agree": 3, "disagree": 0}, "mean_difference": -1.05, "mean_absolute_difference_as_percent_of_the_mean_size": 50.7, "mean_absolute_difference_in_changes_between_members_as_percent_of_their_mean_size": 1.6}, "ωB97M-V against r²SCAN+rVV10": {"on_each_member's_sign": {"agree": 3, "disagree": 0}, "on_each_pair's_order": {"agree": 3, "disagree": 0}, "mean_difference": -0.317, "mean_absolute_difference_as_percent_of_the_mean_size": 15.3, "mean_absolute_difference_in_changes_between_members_as_percent_of_their_mean_size": 2.2}, "RPBE against r²SCAN+rVV10": {"on_each_member's_sign": {"agree": 1, "disagree": 2}, "on_each_pair's_order": {"agree": 3, "disagree": 0}, "mean_difference": -2.5, "mean_absolute_difference_as_percent_of_the_mean_size": 121.2, "mean_absolute_difference_in_changes_between_members_as_percent_of_their_mean_size": 6.5}}}]}